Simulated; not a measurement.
{"formula": "C20H12F4N2", "space_group": "P2_1/c", "property": "refractive index and optical absorption", "method": {"name": "r²SCAN+rVV10 by independent particles, moved to HSE06's gap, without excitons, local fields, phonons or spin–orbit coupling", "program": "dft", "known_error": "In our tests on three crystals of molecules or rare-gas atoms the refractive index was 6 to 9% too high, partly because their relaxed cells are denser than the measured ones."}, "notes": ["Local fields, which are strong in a molecule or a molecular ion, would lower the index most along its bonds, and can halve the birefringence.", "The onsets rest on HSE06's gap, which is too narrow in such crystals, and leave out excitons, which lower a real edge and so take back much of that error, or reverse it. In our two tests, that gap lay 0.3 and 0.4 eV above the measured edge of absorption.", "Coordinates of k are in the reciprocal axes of the conventional cell.", "The remaining notes are on the crystal's structure and ground state.", "In a crystal of molecules, the gap in r²SCAN+rVV10 was typically 35 to 45% narrower than by G₀W₀ in our tests."], "structure": {"cell": {"a": 16.734, "b": 3.69, "c": 11.876, "beta": 95.68}, "sites": [["C", "4e", 0.0232, 0.0231, 0.3904], ["C", "4e", 0.0512, 0.6502, 0.0873], ["C", "4e", 0.0751, 0.63, 0.9774], ["C", "4e", 0.1538, 0.732, 0.4582], ["C", "4e", 0.2617, 0.6492, 0.3564], ["C", "4e", 0.2845, 0.0219, 0.7595], ["C", "4e", 0.323, 0.7548, 0.9403], ["C", "4e", 0.3645, 0.093, 0.7481], ["C", "4e", 0.4029, 0.6741, 0.4274], ["C", "4e", 0.4247, 0.5031, 0.3307], ["H", "4e", 0.0427, 0.0427, 0.3063], ["H", "4e", 0.0922, 0.7356, 0.6547], ["H", "4e", 0.1888, 0.6159, 0.5324], ["H", "4e", 0.307, 0.606, 0.0132], ["H", "4e", 0.4489, 0.7579, 0.4928], ["H", "4e", 0.4866, 0.0558, 0.8185], ["N", "4e", 0.1818, 0.7562, 0.8614], ["F", "4e", 0.2288, 0.1273, 0.6768], ["F", "4e", 0.3828, 0.238, 0.1533]], "relaxed_in": "r²SCAN+rVV10", "starting_structure": "a measured one from the Crystallography Open Database"}, "values": {"refractive_index_at_long_wavelengths": 1.93, "electronic_permittivity": 3.8, "refractive_index_at_589_nm": 2.08, "refractive_index_at_589_nm_by_polarisation": {"along b": 1.71, "at 26° from c": 1.9, "at 20° from a": 2.65}, "birefringence_at_long_wavelengths": 0.672, "birefringence_at_589_nm": 0.943, "abbe_number": 5.7, "onset_of_direct_absorption_at_1_per_μm_eV": 3.12, "onset_above_band_gap_eV": 0.35, "onset_of_direct_absorption_at_10_per_μm_eV": 3.13, "direct_absorption_at_589_nm_per_μm": 0, "efficiency_of_an_ideal_solar_cell_0.5_μm_thick_by_direct_absorption_percent": 2.3}, "ground_state": {"method": "r²SCAN+rVV10", "program": "dft", "energy_above_hull_meV_per_atom": 343, "magnetic_order": "none"}, "notes_on_the_results": {"notes": ["Every transition is moved up by 0.71 eV, which makes the least direct gap 3.12 eV, as in HSE06. The band gap in HSE06 is 2.77 eV, and without phonons nothing is absorbed between the two.", "The transition across r²SCAN+rVV10's least direct gap, at the zone-boundary point k = (0.5, 0, 0), is allowed: its Kane energy 2|p|²/m is 2.13 eV, as a mean over polarisations. That is summed over the 2 transitions within about 0.03 eV of the lowest. Another strong transition lies only 0.08 eV higher, and isn't counted.", "Some polarisation reaches 1 per μm at 3.12 eV, and at 3.52 eV all of them do, a spread of 0.40 eV. The first polarisation lies at 22° from a and the last along b, 90° apart. In between, the strongest absorption falls back to 0.00 per μm, at 3.38 eV.", "Up to 10 eV, the mean ε₂, smoothed by 0.1 eV, has 5 peaks, of which the lowest in energy and the most prominent are 13 at 3.2 eV, 1.5 at 4.3 eV, 2.4 at 5.2 eV and 5.6 at 6.0 eV.", "The mean indices, the absorption, its onsets and the efficiency are from n and k averaged over the three principal polarisations, whose permittivities are the eigenvalues of the complex tensor. The electronic permittivity is the mean of those eigenvalues in the static limit, and so needn't be the mean index squared.", "Sunlight (AM1.5G) offers 3.4 mA/cm² above the band gap of 2.77 eV, of which a film 500 nm thick on a mirror, with no reflection at its front, absorbs 1.0 by direct transitions. With only the radiative loss of a perfect absorber with that gap, a film's efficiency would be 2.3%. With so indirect a gap a real film also absorbs with a phonon's help, as silicon does, and could be far more efficient.", "At photon energies where a polarisation has a negative ε₁ and an ε₂ under 0.05, it reflects light and hardly absorbs it, so its k counts as zero in the absorption, the onsets and the efficiency. That holds for a uniform film, and for these smeared lines, which have no far tails. Lines with tails could absorb much of that light, and so could a film of very fine grains, unless all three ε₁ are negative. Counting that k would raise the efficiency from 2.3 to 2.9%."]}, "run_times": {"this_property": ["HSE06 single point with band energies (76 atoms, 18 k-points, bands at 7 k-points): 85 s on 32 vCPUs (Intel Xeon).", "r²SCAN+rVV10 single point with independent-particle optics (76 atoms, 24 k-points, 309 bands, k·p interpolation between the k-points): 33 s on 16 vCPUs (AMD EPYC).", "r²SCAN+rVV10 single point with independent-particle optics (76 atoms, 24 k-points, 1 k-point for the optics, 98 empty bands): 24 s on 16 vCPUs (AMD EPYC).", "Together these used 61 vCPU-minutes."]}}